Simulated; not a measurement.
{"formula": "AgPd2Se4", "space_group": "Fd-3m", "property": "electric field gradients and quadrupole couplings", "method": {"name": "r²SCAN", "program": "dft", "known_error": "In our tests on 74 crystals, 83 quadrupole couplings of various elements lay typically 10% from the measured ones, and within 25% four times in five, though small ones can be far off."}, "notes": ["The gradients are for atoms at rest. Vzz is the tensor's principal value of largest size."], "structure": {"origin_choice": 2, "cell": {"a": 10.755}, "sites": [["Ag", "8a", 0.125, 0.125, 0.125], ["Pd", "16d", 0.5, 0.5, 0.5], ["Se", "32e", 0.2646, 0.2646, 0.2646]], "relaxed_in": "r²SCAN", "starting_structure": "a calculated one from the Alexandria database"}, "values": {"sites": {"Ag": {"Vzz_1e21_V_per_m2": 0.0}, "Pd": {"Vzz_1e21_V_per_m2": null}, "Se": {"Vzz_1e21_V_per_m2": -2.2, "asymmetry": 0.0, "Vzz_axis": "along ⟨111⟩ (towards a neighbouring Ag)"}}}, "ground_state": {"method": "r²SCAN", "program": "dft", "energy_above_hull_meV_per_atom": 27, "magnetic_order": "none"}, "notes_on_the_results": {"notes": ["In 10²¹ V/m², Vzz comes out as −2.56 (asymmetry 0.00) at Pd. That isn't given as a value, since it's what is left of large parts that cancel, on which our codes have disagreed.", "Among the atoms of Se, Vzz lies along 4 different directions.", "By Löwdin's projections, Se's p orbital along the axis of Vzz holds 1.52 electrons, and the two across it 1.46 each on average. These counts move charge from anions to cations, so they compare only between sites with like neighbours, and to about 0.03 electron. In our tests an imbalance of under 0.2 electron followed the gradient poorly."]}, "run_times": {"this_property": ["r²SCAN single point with electric field gradients, 2 runs (14 atoms): 18 s (7×7×7 k-mesh) and 20 s (9×9×9 k-mesh) on 4 vCPUs (AMD EPYC).", "r²SCAN single point (14 atoms, 7×7×7 k-mesh): 21 s on 4 vCPUs (AMD EPYC).", "Together these used 3.9 vCPU-minutes."]}}